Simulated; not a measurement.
{"formula": "Y3Fe5O12", "space_group": "Ia-3d", "property": "band gap", "method": {"name": "HSE06, without phonons or spin–orbit coupling", "program": "dft", "known_error": "In our tests on 44 magnetic insulators of 3d metals, HSE06 missed the measured gap, mostly an edge of absorption, by 0.7 eV on average, and was usually too wide."}, "notes": ["The least direct gap is taken within one spin.", "Excitations within a partly filled d shell can absorb light far below this gap.", "The remaining notes are on the crystal's structure and ground state.", "r²SCAN+U can choose the wrong magnetic order, or give one to a crystal that really has none."], "structure": {"cell": {"a": 12.393}, "sites": [["Y", "24c", 0.125, 0, 0.25], ["Fe", "16a", 0, 0, 0], ["Fe", "24d", 0.375, 0, 0.25], ["O", "96h", 0.0268, 0.0569, 0.6507]], "relaxed_in": "r²SCAN+U (U = 2.5 eV on Fe)", "starting_structure": "a measured one from the Crystallography Open Database"}, "values": {"band_gap_eV": 3.24, "gap_type": "between opposite spins", "valence_top_at": "Γ", "conduction_bottom_at": "Γ", "least_direct_gap_eV": 3.35, "least_direct_gap_at": "Γ", "sizes_of_the_largest_moments_within_atomic_spheres_μB": {"Fe": 4.03}}, "measured": ["Measured: band gap 2.8 eV.", "Measured: band gap 3.0 eV.", "Measured: ordered moment 3.75 μB (garnet, for Fe, octahedral (a) site, polarized neutron diffraction)."], "ground_state": {"method": "r²SCAN+U", "program": "dft", "energy_above_hull_meV_per_atom": 0, "band_gap_eV": 2.24, "magnetic_order": "ferrimagnetic"}, "notes_on_the_results": {"notes": ["The valence top is in the majority spin, and the conduction bottom in the other."]}, "run_times": {"this_property": ["HSE06 single point (80 atoms, 2×2×2 k-mesh, spin-polarised): 61 s on 32 vCPUs (AMD EPYC)."]}}